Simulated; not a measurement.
{"step": "CH2C(CH)NCCHN* → CH2C(C)NCCHN* + H*", "face": "CoSi₂(110)", "about": "Part of a network of reactions for the thermal atomic layer deposition of CoSi2 on itself. The slab was cut from the crystal at rev-vdW-DF2's lattice (a = 5.349 Å), and is 7.6 Å thick, with its lowest 60% of atoms held and Co and Si outermost. In rev-vdW-DF2 its surface energy is 16% above that of the lowest face that was tried, (111), at chemical potentials midway between those of the film's equilibria with its two neighbouring solids. In rev-vdW-DF2's tests of this slab with Cl, CO and an adatom, a finer k-mesh than the energies' moved an energy of adsorption by up to 0.03 eV (1.8%), a wider cell (where the site was the same) by 0.02 eV (1.3%), and more held layers by 0.03 eV (1.8%), where the percentages are of those energies' mean size.", "method": "Plane-wave PAW DFT in our DFT code. rev-vdW-DF2 made the structures and vibrations, from starts that learned potentials proposed, and r²SCAN+rVV10, optB88-vdW and RPBE are single points on those structures. optB88-vdW is close kin to rev-vdW-DF2, so their agreement shows little, and RPBE has no dispersion, so it binds large fragments too weakly. A star marks what is adsorbed. Each fragment is alone in its cell on a clean face, where a film that grows is crowded and rough. Energies are electronic, with no zero-point energy unless they say so. The slab is Co30Si60, with its lowest 54 atoms held, in a cell of 1.21 nm² by 22.5 Å, with a dipole correction. Its k-mesh is 2×2 shifted for structures and 3×3 shifted for energies, which are extrapolated from a Gaussian smearing of 0.2 eV. Each energy had a search for lower electronic states. rev-vdW-DF2's also tested for a magnet, and the other methods have spin only where it found one. Wavenumbers are with the slab held still, so by the reduced mass the stretch of a bond to one of its atoms is too low, by up to about half where that atom is much the lighter. Reactants and products are each at their lowest found, and apart, from runs that aren't among those timed here. Atoms count as bonded within 1.22 times the sum of their covalent radii plus 0.1 Å, and hollows of different stacking aren't told apart.", "search": "The learned potential PET-MAD began 18 scans and 40 guesses with the bonds half made, and refined the lowest, which it also tried at 24 other places. Another learned potential climbed from 32 copies of the lowest tops. DFT tried 2 of the lowest paths, and a lower one may exist. Moves between sites and conformers are taken to be faster than the step. One calculator jumped between all these structures, which is the likely cause of any warning on its trajectory's energy.", "known_errors": ["Against 15 barriers of small molecules on Ru, Rh, Ir and NiAl, derived from measurements (three are those of functionals that match molecular beams, one of them RPBE), the mean absolute error was 0.41 eV (46% of the mean size) in rev-vdW-DF2, 0.50 (55%) in r²SCAN+rVV10, 0.35 (39%) in optB88-vdW and 0.16 (18%) in RPBE. On average rev-vdW-DF2 put the 7 from the gas 0.56 eV (77%) too low, the 5 splittings on the surface 0.29 eV (31%) too low and the 3 recombinations 0.28 eV (22%) too high. In rev-vdW-DF2, 29 differences between them of over 0.2 eV (0.87 on average) were 58% off, and 86% had the right sign. So rev-vdW-DF2 missed our pass mark (0.2 eV and 25%, with differences under 50% off and 85% right in sign). RPBE met it. Trends between faces are barely tested. No measured case had a halogen, a precursor or a large ligand, or was on Mo or a silicide.", "A random 162 steps were searched again on PET-MAD alone, about three times as hard and from another seed. In rev-vdW-DF2 its top was over 0.1 eV lower (about 14% of a typical barrier) in 24, and that much higher in 11. Only 10 of the lower ones were converged saddles that lead to the products, and those were at most 0.5 eV lower.", "As a test of the program alone, VASP made r²SCAN+rVV10 single points on the same structures for 1099 steps of smaller fragments without spin. Its barriers differed from our DFT code's by a mean 0.004 eV (0.6% of their mean size), and by at most 0.03."], "outcome": "The top is a saddle that was converged on DFT's forces, with a negative curvature along its mode. DFT relaxations from its two sides gave the structures before and after it. Those could stop at 0.05 eV/Å, so either may be a shelf and no true minimum.", "top_above_the_reactants_eV": {"rev-vdW-DF2": 1.51, "r²SCAN+rVV10": 1.58, "optB88-vdW": 1.55, "RPBE": 1.72, "range": "0.21 eV, 13% of their mean size (0.07 eV without RPBE)"}, "reaction_energy_eV": {"rev-vdW-DF2": 0.96, "r²SCAN+rVV10": 0.94, "optB88-vdW": 1.01, "RPBE": 1.13, "range": "0.19 eV, 19% of their mean size (0.07 eV without RPBE)", "signs": "agree"}, "rates": {"about": "By transition-state theory, at kT/h over the highest in free energy of the top and the two sides, with no tunnelling, diffusion or count of equivalent paths. Where two fragments meet, a constant is per site, and is to be multiplied by both coverages. The adsorbate's atoms vibrate harmonically on a rigid slab, with imaginary modes and those under 50 cm⁻¹ raised to that, which understates the entropy of what is loosely bound.", "°C": [200, 300, 400], "forward": {"rev-vdW-DF2_zero_point_change_to_the_top_eV": -0.2, "rev-vdW-DF2_prefactor_over_the_top_at_300_°C_per_s": "2.3e+13", "log10_rate_constant_per_s": {"rev-vdW-DF2": [-0.7, 1.9, 3.7], "r²SCAN+rVV10": [-1.5, 1.2, 3.1], "optB88-vdW": [-1.2, 1.5, 3.3], "RPBE": [-2.9, 0.0, 2.1], "range": [2.2, 1.9, 1.6], "range_without_RPBE": [0.8, 0.7, 0.6]}}, "backward": {"rev-vdW-DF2_zero_point_change_to_the_top_eV": -0.03, "rev-vdW-DF2_prefactor_over_the_top_at_300_°C_per_s": "1.3e+13", "log10_rate_constant_per_s": {"rev-vdW-DF2": [7.5, 8.6, 9.3], "r²SCAN+rVV10": [6.5, 7.7, 8.6], "optB88-vdW": [7.6, 8.6, 9.3], "RPBE": [7.1, 8.2, 9.0], "range": [1.1, 0.9, 0.7], "range_without_RPBE": [1.1, 0.9, 0.7]}}}, "in_rev-vdW-DF2": {"apart": {"CH2C(CH)NCCHN*": "C to 1 Co and 1 Si (×2); C to 1 Si; N to 1 Si; C to 1 Co; N to 1 Co and 1 Si", "CH2C(C)NCCHN*": "C to 1 Co and 1 Si (×2); N to 1 Si; C to 1 Si; N to 1 Co and 1 Si", "H*": "H to 1 Co and 1 Si"}, "along_the_path": {"before": {"eV_against_the_top_on_the_structures_mesh": -1.24, "parting_C1–H2_Å": 1.1, "bonded": "C to 1 Co and 1 Si; C to 1 Si (×2); N to 1 Si; N to 1 Co and 1 Si"}, "top": {"eV_against_the_top_on_the_structures_mesh": 0.0, "parting_C1–H2_Å": 1.76, "bonded": "C to 1 Co and 1 Si; H to 1 Co; C to 1 Si (×2); N to 1 Si; N to 1 Co and 1 Si"}, "after": {"eV_against_the_top_on_the_structures_mesh": -0.4, "parting_C1–H2_Å": 2.64, "bonded": "C to 1 Co and 1 Si; H to 1 Co and 1 Si; C to 1 Si (×2); N to 1 Si; N to 1 Co and 1 Si"}}, "at_the_top": {"bonds_to_the_slab_Å": {"C1–Si(s)": [1.8], "C1–Co(s)": [1.94], "H2–Co(s)": [1.53], "C4–Si(s)": [2.08], "N7–Si(s)": [1.86], "C8–Si(s)": [1.86], "N11–Si(s)": [1.75], "N11–Co(s)": [1.91]}, "own_bonds_Å": {"C1–C3": 1.38, "C3–C4": 1.49, "C3–N7": 1.38, "N7–C8": 1.4, "C8–C9": 1.38, "C9–N11": 1.36}, "bader_charge_e": -3.74, "bader_charges_e": {"C1": -0.97, "C3": 0.4, "C4": -0.51, "N7": -1.38, "C8": -0.32, "C9": 0.43, "N11": -1.49}, "work_function_eV": {"clean": 5.09, "with_it": 4.84}, "d_band_centre_of_the_bonded_atoms_when_clean_eV": -1.17, "largest_move_of_a_slab_atom_Å": 0.32, "wavenumbers_cm-1": "902i 190 230 262 301 338 348 387 391 420 476 493 530 562 630 644 668 748 826 922 1015 1043 1139 1184 1231 1293 1342 1390 1433 1772 2737 2981 2999", "structure_Å": "C1 0.00 0.00 1.11; H2 -1.65 -0.51 1.42; C3 0.80 1.07 1.48; C4 2.27 0.89 1.63; H5 2.54 0.15 2.40; H6 2.81 1.83 1.91; N7 0.17 2.30 1.46; C8 0.91 3.49 1.37; C9 0.40 4.72 1.71; H10 -0.49 4.83 2.36; N11 1.00 5.84 1.22; Co(s) -1.62 0.16 0.04; Si(s) 0.47 -1.34 0.00; Si(s) 3.02 -0.16 0.00; Si(s) -0.97 2.36 0.00; Si(s) 1.94 3.51 -0.18; Co(s) 2.44 5.71 -0.02; Si(s) 0.39 7.06 0.12"}}, "run_times": ["a search for a fragment's poses with the learned potential PET-MAD (101 atoms): 854 s on 16 vCPUs (Intel Xeon).", "a search for a step's saddles with the learned potential PET-MAD (101 atoms): 971 s on 16 vCPUs (AMD EPYC).", "rev-vdW-DF2 search for a saddle and its ends in our DFT code, with the learned potential PET-MAD choosing the steps (101 atoms): 1,327 s on 16 vCPUs (Intel Xeon).", "rev-vdW-DF2 relaxation of a slab in our DFT code (90 atoms): 25 s on 16 vCPUs (AMD EPYC).", "rev-vdW-DF2 single point on a slab in our DFT code, with a search for lower electronic states, 3 runs (90 to 101 atoms): 28 to 275 s each on 16 vCPUs (AMD EPYC).", "r²SCAN+rVV10 single point on a slab in our DFT code, with a search for lower electronic states, 2 runs (90 to 101 atoms): 234 to 356 s each on 16 vCPUs (Intel Xeon).", "optB88-vdW single point on a slab in our DFT code, with a search for lower electronic states, 2 runs (90 to 101 atoms): 46 to 49 s each on 16 vCPUs (AMD EPYC, Intel Xeon).", "RPBE single point on a slab in our DFT code, with a search for lower electronic states, 2 runs (90 to 101 atoms): 50 to 67 s each on 16 vCPUs (AMD EPYC, Intel Xeon).", "searches for saddles and their ends with a learned potential, and not DFT (101 atoms): 24 s on one shared H100.", "rev-vdW-DF2 force constants of an adsorbate by finite differences in our DFT code, 2 runs (101 atoms): 569 to 634 s each on 16 vCPUs (AMD EPYC, Intel Xeon)."]}